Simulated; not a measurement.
{"formula": "Co2Ni5", "space_group": "C2/c", "property": "electric field gradients and quadrupole couplings", "method": {"name": "r²SCAN", "program": "our DFT code", "known_error": "In our tests on 74 crystals, none a known magnet or with a U, 83 quadrupole couplings lay typically 10% from the measured ones, but small ones can be far off, and in four salts with nearly degenerate d orbitals Fe's Mössbauer splittings were mostly 1.6 to 3 times too large."}, "notes": ["The gradients are for atoms at rest. Vzz is the tensor's principal value of largest size. A coupling is the size of eQVzz/h, for the isotope's tabulated quadrupole moment Q (Stone, IAEA, INDC(NDS)-0833, 2021). A site's number counts its element's sites in the structure's order.", "The gradients are those of the magnetic state, whose order, uneven filling of the orbitals or slight distortion can give a site a gradient or an asymmetry that the structure's symmetry forbids. Where it makes a site's atoms differ, the largest is given. An NQR line leaves out the hyperfine field of that order, which would split it.", "The remaining notes are on the crystal's structure and ground state.", "r²SCAN puts the magnetic metals Cr, Fe and Co too low in energy beside many of their compounds, so one that has been made can seem unstable, most of all where that element is among its competing phases.", "r²SCAN can give a metal moments that are too large, or that the real one lacks, and can choose the wrong order."], "caution": "Some of these results are doubtful; see the notes after them.", "values": {"sites": {"Co": {"Vzz_1e21_V_per_m2": -0.59, "asymmetry": 0.51, "Vzz_axis": "towards a neighbouring Ni", "isotope": "59Co", "quadrupole_coupling_size_MHz": 5.96, "highest_NQR_line_MHz": 1.24}, "Ni1": {"Vzz_1e21_V_per_m2": 0.71, "asymmetry": 0.2, "isotope": "61Ni", "quadrupole_coupling_size_MHz": 2.79, "highest_NQR_line_MHz": 1.41}, "Ni2": {"Vzz_1e21_V_per_m2": 0.52, "asymmetry": 0.35, "isotope": "61Ni", "quadrupole_coupling_size_MHz": 2.03, "highest_NQR_line_MHz": 1.03}, "Ni3": {"Vzz_1e21_V_per_m2": 0.52, "asymmetry": 0.94, "isotope": "61Ni", "quadrupole_coupling_size_MHz": 2.02, "highest_NQR_line_MHz": 1.15}}}, "structure": {"cell": {"a": 10.898, "b": 4.296, "c": 6.332, "beta": 93.09}, "sites": [["Co", "8f", 0.0707, 0.161, 0.1068], ["Ni", "4e", 0, 0.6614, 0.25], ["Ni", "8f", 0.1415, 0.337, 0.4649], ["Ni", "8f", 0.2142, 0.1643, 0.8217]], "relaxed_in": "r²SCAN", "starting_structure": "a calculated one from the Alexandria database"}, "ground_state": {"method": "r²SCAN", "program": "our DFT code", "energy_above_hull_meV_per_atom": 30, "magnetic_order": "ferromagnetic"}, "notes_on_the_results": {"notes": ["At Co, a coarser mesh of k-points changes the gradient by 8%.", "By Löwdin's projections, Co's d orbitals hold 7.72 electrons, and dxy + dx²−y² − (dxz + dyz)/2 − dz² is −0.03, with z along the axis of Vzz. These counts move charge from anions to cations, so they compare only between sites with like neighbours, and to about 0.03 electron. A positive imbalance makes Vzz more positive, but uneven p orbitals, which aren't counted, often outweigh it.", "The gradient at Ni1, Ni2 and Ni3 is less sure than the known error says. In our repeats of gradients over 0.3 × 10²¹ V/m² that passed our other checks, our DFT code's and VASP's sizes differed by over a quarter at 17 of 48 sites of Ni and 12 of 44 of Ir, against 4% of all others.", "At Ni1, Ni2 and Ni3, a coarser mesh of k-points may change the gradient by up to a quarter, or by 0.04 × 10²¹ V/m² where it is small.", "Where the asymmetry is near 1, Vzz's sign and axis say little."]}, "run_times": {"this_property": ["Our DFT code, r²SCAN single point with electric field gradients, 2 runs (14 atoms, spin-polarised): 1.8 min (600 k-points) and 3.3 min (1,296 k-points) on 16 vCPUs (AMD EPYC).", "Our DFT code, r²SCAN single point (14 atoms, 600 k-points, spin-polarised): 1.9 min on 16 vCPUs (AMD EPYC).", "Together these used 1.9 vCPU-hours."]}}